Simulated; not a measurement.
{"property": "binding energies and charge levels of a defect pair", "host": "hafnon, HfSiO₄", "formula": "HfSiO4", "space_group": "I4_1/amd", "defect": "F on a site of O next to Y on a site of Hf", "symbol": "F_O–Y_Hf", "method": "The defects' values and the gaps are calculated by DFT, and not measured. The main ones are the hybrid HSE06's, with PBE0's and r²SCAN's beside them where those were obtained. The program is the DFT code, a plane-wave PAW code, at 420 eV, with one mean-value k-point in each supercell. In every functional the cell is held at r²SCAN's lattice, and the host's sites and the distances between them are r²SCAN's. At each charge r²SCAN relaxed many starts in the small cell (sites, bonds made or broken, spins and random moves), and the best of those in the main cell. HSE06 then relaxed the best few at the charges that might be stable, with further starts where a carrier might settle on one atom. PBE0, whose gap is wider, relaxed HSE06's lowest states again. Charged cells have Kumagai and Oba's correction (Phys. Rev. B 89, 195205), by our own code, with the static permittivity. Band edges are the perfect crystal's in the same functional, a hybrid's from a coarse mesh plus r²SCAN's change to a fine one, and they aren't shifted to the measured gap. As a check of the size, r²SCAN's lowest structures were relaxed again in the large cell. There is no spin–orbit coupling, dispersion term or vibrational energy. Each run's spin is collinear and fixed. Open shells with no net spin were tried only on dangling bonds in a covalent crystal, or where some moments had turned over by themselves. Holes on separate anions were mostly tried only with parallel spins, so their net spin is undecided.", "known_error": "Against 60 measured levels of pairs, most of them in Si and none a deep one in an oxide, this method's HSE06 missed by 0.09 eV on average and by at most 0.42, so close levels or spins may be in the wrong order, and 14 of the 60 came out metastable or at or beyond a band's edge. Against 18 measured binding energies HSE06 missed by 0.21 eV on average and by at most 0.74, nearly always binding too strongly. Other functionals' values weren't checked against measurements. Levels in wide-gap oxides and nitrides are probably less sure, since they move with the share of exact exchange. The large cell moved about 95% of r²SCAN's levels and bindings by 0.09 eV or less, though it tends to move a layered host's further. Searching 61 defects again, with three times the random moves, found a lower state in HSE06 for 5 of them, by 0.2 to 0.5 eV, and at 7 of 183 stable charges.", "definitions": "The two parts are nearest neighbours of their kinds of site, and an interstitial lies beside its partner or on an atom beside it. A binding energy is the separate parts' energy less the pair's, so it's positive where they attract. At a fixed charge the parts share it in the cheapest way that their counted states allow, which may leave a hole (h⁺) or an electron (e⁻) to the crystal. At a given Fermi level each has its own stable charge, and electrons come and go at that level. A neutral defect is the lowest of its neutral state and its charged ones with their carriers given to the crystal, at the band's edge or self-trapped. Each charge has the lowest sites, shape and spin that were found for it, so a level may join states on unlike sites. Levels are thermodynamic. Stable charges, structures and unlabelled values are HSE06's. A level at or just beyond an edge is of a localised state, and may lie inside the real gap, above all where HSE06's is too narrow. Another functional's values are for the same charges, from its own valence band, and may lie outside its own gap. They're left out where no such state was obtained in it, or its lowest isn't counted. A state isn't counted if a carrier has over 30% of its weight spread on the far half of the atoms, so shallow, hydrogen-like levels are missing, and such a donor or acceptor shows as charged across the gap. Nor is one in which the host breaks down at an extreme charge, by joining its anions with more holes than the parts bring or by further atoms leaving their sites, though most that have a milder charge's shape do count, as do most pairs with v_O at +2. Such states weren't searched in full. A state's energy is its cell's less the perfect cell's, with its electrons exchanged at the valence band's top and no reservoir for its atoms. Its nearest atoms are in Å from its middle. An atom's moment is the spin in its share of the cell, which can be a neighbour's dangling bond's. A small v is a vacancy.", "notes_with_values_in_HSE06_unless_they_name_another_method": ["Some of these results are doubtful; see the notes after them."], "band_gap_eV": {"HSE06": 7.24, "PBE0": 8.02, "r2SCAN": 6.0}, "binding_energies": {"at_fixed_charge": [{"reaction": "F_O(+1) + Y_Hf(0) → F_O–Y_Hf(+1)", "binding_eV": {"HSE06": 0.33, "PBE0": 0.33}}, {"reaction": "F_O(+1) + Y_Hf(-1) → F_O–Y_Hf(0)", "binding_eV": {"HSE06": 0.62, "PBE0": 0.62, "r2SCAN": 0.62, "r2SCAN_in_the_large_cell": 0.61}}, {"reaction": "F_O(-1) + Y_Hf(-1) → F_O–Y_Hf(-2)", "binding_eV": {"HSE06": -0.11, "PBE0": -0.11, "r2SCAN": -0.11, "r2SCAN_in_the_large_cell": -0.08}}], "by_fermi_level_in_HSE06": [{"fermi_level": "the valence band's top", "reaction": "F_O(+1) + Y_Hf(0) → F_O–Y_Hf(+1)", "binding_eV": {"HSE06": 0.33}}, {"fermi_level": "mid-gap", "reaction": "F_O(+1) + Y_Hf(-1) → F_O–Y_Hf(0)", "binding_eV": {"HSE06": 0.62}}, {"fermi_level": "the conduction band's bottom", "reaction": "F_O(-1) + Y_Hf(-1) → F_O–Y_Hf(-2)", "binding_eV": {"HSE06": -0.11}}], "between_neutral_defects_in_HSE06": {"binding_eV": {"HSE06": 6.53}, "with_their_carriers_in_the_crystal": []}, "further_apart_in_r2SCAN": {"charge": 0, "about": "Some pairings beyond nearest neighbours, on the nearest pair's kinds of site, each relaxed once at its spin, with no search. A negative energy means that it's bound more strongly.", "pairings": [{"sites_apart_Å": 4.04, "energy_above_the_nearest_pair_eV": {"r2SCAN": 0.37}}, {"sites_apart_Å": 4.24, "energy_above_the_nearest_pair_eV": {"r2SCAN": 0.29}}, {"sites_apart_Å": 4.35, "energy_above_the_nearest_pair_eV": {"r2SCAN": 0.34}}, {"sites_apart_Å": 4.53, "energy_above_the_nearest_pair_eV": {"r2SCAN": 0.21}}, {"sites_apart_Å": 4.89, "energy_above_the_nearest_pair_eV": {"r2SCAN": 0.32}}]}}, "stable_charges_in_HSE06": [1, 0, -2], "charge_transition_levels": [{"transition": "(+1/0)", "above_valence_band_eV": {"HSE06": 0.01, "PBE0": 0.39}, "below_conduction_band_in_HSE06_eV": 7.23}, {"transition": "(0/-2)", "above_valence_band_eV": {"HSE06": 5.84, "PBE0": 6.24, "r2SCAN": 5.01, "r2SCAN_in_the_large_cell": 5.0}, "below_conduction_band_in_HSE06_eV": 1.4}], "levels_of_metastable_charges_between": [{"transition": "(0/-1)", "above_valence_band_eV": {"HSE06": 6.68, "r2SCAN": 5.76}, "below_conduction_band_in_HSE06_eV": 0.56}, {"transition": "(-1/-2)", "above_valence_band_eV": {"HSE06": 5.0, "r2SCAN": 4.27}, "below_conduction_band_in_HSE06_eV": 2.24}], "parts_alone": {"F_O": {"stable_charges_in_HSE06": [1, -1], "charge_transition_levels": [{"transition": "(+1/-1)", "above_valence_band_eV": {"HSE06": 5.47, "PBE0": 5.87, "r2SCAN": 4.65, "r2SCAN_in_the_large_cell": 4.65}, "below_conduction_band_in_HSE06_eV": 1.77}], "levels_of_metastable_charges_between": [{"transition": "(+1/0)", "above_valence_band_eV": {"HSE06": 6.21, "r2SCAN": 5.32}, "below_conduction_band_in_HSE06_eV": 1.03}, {"transition": "(0/-1)", "above_valence_band_eV": {"HSE06": 4.73, "r2SCAN": 3.98}, "below_conduction_band_in_HSE06_eV": 2.51}]}, "Y_Hf": {"stable_charges_in_HSE06": [0, -1], "charge_transition_levels": [{"transition": "(0/-1)", "above_valence_band_eV": {"HSE06": 0.31, "PBE0": 0.68}, "below_conduction_band_in_HSE06_eV": 6.93}]}}, "states": [{"method": "HSE06", "charge": 2, "stable_for_fermi_levels_eV": null, "net_spin_μB": 2, "structure": "One F lies on a 3-fold site of O, with 1 Si at 1.65 Å, 1 Y at 2.31 Å and 1 Hf at 2.58 Å. One Y lies on an 8-fold site of Hf, with 7 O at 2.15 to 2.53 Å and 1 F at 2.31 Å. Those two atoms are 2.31 Å apart. Its largest moments, in μB, are 0.69 on O, 0.46 on O and 0.42 on O.", "energy_eV": {"HSE06": 11630.246}, "of_which_Kumagai_Oba_correction_eV": 0.341}, {"method": "HSE06", "charge": 1, "stable_for_fermi_levels_eV": [0.0, 0.01], "net_spin_μB": 1, "structure": "One F lies on a 3-fold site of O, with 1 Si at 1.65 Å, 1 Y at 2.31 Å and 1 Hf at 2.51 Å. One Y lies on an 8-fold site of Hf, with 7 O at 2.16 to 2.45 Å and 1 F at 2.31 Å. Those two atoms are 2.31 Å apart. Its largest moments, in μB, are 0.71 on O.", "energy_eV": {"HSE06": 11629.991}, "of_which_Kumagai_Oba_correction_eV": 0.056, "nearest_atoms": ["F 0.00 -1.12 -0.26", "Y 0.00 1.12 0.26", "Si 0.00 -2.44 -1.26", "O 0.00 3.27 -0.02", "O 2.14 1.07 0.75", "O -2.15 1.06 0.75", "O -1.25 1.03 -1.68", "O 1.25 1.03 -1.68", "O 0.00 -3.48 -0.06", "O 0.00 -0.25 2.23", "O 0.00 2.28 2.42", "Hf 0.00 -2.36 1.92", "O -1.22 -2.30 -2.26", "O 1.23 -2.31 -2.26", "O 2.03 -2.23 1.38", "O -2.03 -2.23 1.39"]}, {"method": "HSE06", "charge": 0, "stable_for_fermi_levels_eV": [0.01, 5.84], "net_spin_μB": 0, "structure": "One F lies on a 3-fold site of O, with 1 Si at 1.65 Å, 1 Y at 2.32 Å and 1 Hf at 2.49 Å. One Y lies on an 8-fold site of Hf, with 7 O at 2.15 to 2.39 Å and 1 F at 2.32 Å. Those two atoms are 2.32 Å apart.", "energy_eV": {"HSE06": 11630.001}, "of_which_Kumagai_Oba_correction_eV": 0, "nearest_atoms": ["F 0.00 -1.13 -0.28", "Y 0.00 1.13 0.28", "Si 0.00 -2.44 -1.28", "O 0.00 3.24 -0.09", "O 2.17 1.01 0.68", "O -2.18 1.00 0.68", "O 0.00 2.28 2.30", "O -1.25 1.01 -1.71", "O 1.25 1.01 -1.71", "O 0.00 -3.49 -0.09", "O 0.00 -0.25 2.24", "Hf 0.00 -2.33 1.90", "O -1.22 -2.31 -2.29", "O 1.22 -2.32 -2.29", "O 2.04 -2.24 1.35", "O -2.04 -2.24 1.35"], "next_state_found": {"method": "HSE06", "higher_by_eV": {"HSE06": 0.07}, "net_spin_μB": 0, "structure": "One Y lies on an 8-fold site of Hf, with 7 O at 2.19 to 2.37 Å and 1 F at 2.51 Å. One F lies on a 3-fold site of O, with 1 Si at 1.67 Å, 1 Hf at 2.33 Å and 1 Y at 2.51 Å. Those two atoms are 2.51 Å apart."}}, {"method": "HSE06", "charge": -1, "stable_for_fermi_levels_eV": null, "net_spin_μB": 1, "structure": "One F lies on a 3-fold site of O, with 1 Si at 1.94 Å, 1 O at 2.29 Å, 1 Hf at 2.34 Å and 1 Y at 2.34 Å. One Y lies on an 8-fold site of Hf, with 7 O at 2.20 to 2.37 Å and 1 F at 2.34 Å. Those two atoms are 2.34 Å apart. Its largest moments, in μB, are 0.41 on Si.", "energy_eV": {"HSE06": 11636.682}, "of_which_Kumagai_Oba_correction_eV": 0.192}, {"method": "HSE06", "charge": -2, "stable_for_fermi_levels_eV": [5.84, 7.24], "net_spin_μB": 0, "structure": "One Si lies between the sites, with 3 O at 1.64 to 1.67 Å and 1 Si at 2.30 Å. One F lies on a 3-fold site of O, with 1 Hf at 2.11 Å, 1 Y at 2.18 Å, 4 O at 2.38 to 2.74 Å and 1 Si at 2.64 Å. One Y lies on an 8-fold site of Hf, with 1 F at 2.18 Å and 7 O at 2.22 to 2.38 Å. A 4-fold site of Si is empty, 1.04 Å from the Si, 1.66 Å from the F and 3.62 Å from the Y.", "energy_eV": {"HSE06": 11641.683}, "of_which_Kumagai_Oba_correction_eV": 0.629, "nearest_atoms": ["Si 0.00 -1.82 -0.99", "F 0.00 0.27 0.63", "Y 0.00 2.42 0.93", "O 0.00 -2.11 0.62", "O -1.21 -0.93 -1.70", "O 1.21 -0.93 -1.71", "Hf 0.00 -0.88 2.41", "O 0.00 4.60 0.53", "O 2.18 2.41 1.31", "O -2.19 2.43 1.32", "Si 0.00 -3.91 -1.97", "O 0.01 3.68 2.93", "O -1.26 2.40 -1.08", "O 1.25 2.40 -1.08", "O -0.01 1.16 2.95", "O -0.02 -2.94 -3.37", "O 2.08 -0.85 2.01", "O -2.08 -0.85 2.02", "Hf 0.00 -0.84 -3.64", "O 1.25 -4.39 -0.94", "O -1.26 -4.39 -0.94"], "next_state_found": {"method": "HSE06", "higher_by_eV": {"HSE06": 0.08}, "net_spin_μB": 0, "structure": "One Si lies between the sites, with 3 O at 1.62 to 1.67 Å and 1 Si at 2.35 Å. One F lies on a 3-fold site of O, with 2 Hf at 2.02 to 2.29 Å and 2 O at 2.38 to 2.40 Å. One Y lies on an 8-fold site of Hf, with 8 O at 2.21 to 2.43 Å. A 4-fold site of Si is empty, 1.02 Å from the Si, 1.79 Å from the F and 3.64 Å from the Y."}}, {"method": "HSE06", "charge": -3, "stable_for_fermi_levels_eV": null, "net_spin_μB": 1, "structure": "One F lies between the sites, with 1 Hf at 2.15 Å, 1 Y at 2.20 Å, 5 O at 2.21 to 2.73 Å and 2 Si at 2.34 to 2.40 Å. One Y lies on an 8-fold site of Hf, with 1 F at 2.20 Å and 7 O at 2.24 to 2.58 Å. A 3-fold site of O is empty, 1.40 Å from the F and 1.86 Å from the Y. Those two atoms are 2.20 Å apart. Its largest moments, in μB, are 0.41 on Hf and 0.12 on Si.", "energy_eV": {"HSE06": 11649.787}, "of_which_Kumagai_Oba_correction_eV": 1.322}, {"method": "HSE06", "charge": -4, "stable_for_fermi_levels_eV": null, "net_spin_μB": 0, "structure": "One F lies between the sites, with 2 Si at 2.02 to 2.50 Å, 1 Hf at 2.19 Å, 5 O at 2.28 to 2.61 Å and 1 Y at 2.30 Å. One Y lies on an 8-fold site of Hf, with 7 O at 2.24 to 2.44 Å, 1 F at 2.30 Å and 2 Si at 2.81 to 2.88 Å. A 3-fold site of O is empty, 1.23 Å from the F and 2.06 Å from the Y. Those two atoms are 2.30 Å apart. Of the host's other atoms, these have drawn together: Si–Si from 3.61 to 2.53 Å. Of the host's other atoms, these have drawn apart: O–Si from 1.62 to 2.49 Å.", "energy_eV": {"HSE06": 11656.841}, "of_which_Kumagai_Oba_correction_eV": 2.205}], "search": {"charges_tried": [-4, -3, -2, -1, 0, 1, 2], "r2SCAN_relaxations_in_the_small_cell": 377, "r2SCAN_relaxations_in_the_main_cell": 41, "HSE06_relaxations": 27}, "host_crystal": {"lattice": "relaxed in r²SCAN", "primitive_cell_Å": ["3.2908 3.2908 2.9857", "-3.2908 -3.2908 2.9857", "3.2908 -3.2908 -2.9857"], "atoms_Å": ["Hf 0.0000 -1.6454 0.7464", "Hf 3.2908 -1.6454 2.2393", "Si 3.2908 -1.6454 -0.7464", "Si 0.0000 -1.6454 3.7321", "O 3.2908 -2.8605 -1.8219", "O 0.0000 -0.4302 4.8076", "O 1.2151 -1.6454 2.6566", "O 2.0756 -1.6454 0.3291", "O 0.0000 -3.7210 1.1637", "O 3.2908 0.4302 1.8219", "O -1.2151 -1.6454 2.6566", "O 4.5059 -1.6454 0.3291"], "static_permittivity_in_r2SCAN_xx_yy_zz": [11.6, 11.6, 11.6], "supercells": {"small": {"atoms": 96, "nearest_image_Å": 11.1}, "main": {"atoms": 180, "nearest_image_Å": 13.7, "matrix": [[3, 1, 1], [-1, 0, 2], [-2, -3, -2]], "k_point": [0.23, -0.23, 0.25]}, "large": {"atoms": 360, "nearest_image_Å": 15.9}}}, "notes_on_the_results": {"notes_with_values_in_HSE06_unless_they_name_another_method": ["F_O–Y_Hf(-2) has more of the host's atoms off their sites than at 0, so its further carriers may be held by the rearranged host as much as by the defect.", "F_O(-1) has more of the host's atoms off their sites than at +1, so its further carriers may be held by the rearranged host as much as by the defect.", "As the cell gives it, F_O would also take the charge -3 within 0.3 eV of the conduction band. That isn't counted, as those electrons may be the host's own, and so may those of any level as near to that band.", "As the cell gives it, Y_Hf would also take the charge -3 within 0.3 eV of the conduction band. That isn't counted, as those electrons may be the host's own, and so may those of any level as near to that band.", "Y_Hf(-3) has a state in which atoms of the host have left their sites to take the further electrons, which isn't counted. It would lie under the more positive charges for a Fermi level above 7.15 eV."]}, "run_times": ["search of many r²SCAN relaxations, four at a time, in the small cell, 10 runs (96 atoms): 1,101 to 2,927 s each on 16 vCPUs (AMD EPYC).", "r²SCAN relaxation, in the main cell, 48 runs: 76 to 1,016 s each on 8 vCPUs (AMD EPYC, Intel Xeon).", "HSE06 band edges, in the primitive cell (12 atoms): 20 s on 32 vCPUs (AMD EPYC).", "r²SCAN band edges, in the primitive cell, 2 runs (12 atoms): 6 to 15 s each on 32 vCPUs (AMD EPYC).", "HSE06 relaxation, in the main cell, 28 runs: 7 to 46 s each on one H100.", "r²SCAN relaxation, in the large cell, 3 runs: 5 to 7 s each on one H100.", "PBE0 relaxation, in the main cell, 4 runs: 7 to 19 s each on one H100.", "PBE0 band edges, in the primitive cell (12 atoms): 15 s on 32 vCPUs (AMD EPYC)."]}